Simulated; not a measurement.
{"what": "The passage of one CO₂ molecule from the gas through monolayer h-BN with a triangular nine-atom hole (six B and three N) whose 9 rim atoms each carry one H.", "series": ["Gases through monolayer h-BN with a triangular nine-atom hole (six B and three N) whose 9 rim atoms each carry one H (the gas changes)", "CO₂ through openings in monolayer h-BN (the opening changes)"], "method": "Plane-wave PAW DFT in VASP 6.6.1, with Gaussian smearing of 0.01 eV, and a correction of the energy for the cell's dipole. Structures, and every value that names no other method, are from r²SCAN+rVV10 on Γ alone, at its own lattice constant. Structures, paths and vibrations are on quicker settings (450 eV, coarser grids and softer datasets), and the values under energies are single points at 500 eV. At each minimum and top the next lower total moment was tried too. So was the next higher, if the free guest and the empty sheet have that much, if moments were opposed, or if the gap for turning a spin was under 1.2 eV. Where a low-lying state had two or more unpaired electrons on separate atoms, one start with those opposed was tried as well. The values of HSE06+D3(BJ), rev-vdW-DF2, RPBE+D3(0) are single points at those structures, from r²SCAN+rVV10's lowest spin state and any of another total within 0.4 eV, and not their own minima or saddles. D3 is added by the library dftd3, with no three-body term. The periodic cell is neutral, with one guest, and the sheet free-standing, with no substrate or field. Spin is collinear, with no spin–orbit coupling. Energies are static, with no zero-point or thermal terms, except where they say so.", "search": "The learned potential PET-MAD-S 1.6 proposed the structures. It relaxed the gas from 36 random places and turns within the sheet, each at a fixed height and within 3.1 Å of the defect's middle, and from ten above it. From 1 of the lowest of those in which the gas and the sheet stayed whole, it pulled the gas out to both sides, which gave 1 whole way through. r²SCAN+rVV10 followed the lowest from end to end, by our own optimiser: each image was relaxed across the path, with a spring to its proposed place, and the saddles of any highest humps were then converged with no spring. A saddle's order was tested only in the gas's own vibrations. Minima were relaxed in r²SCAN+rVV10 with every atom free and the cell fixed. No way was tried on which the gas comes out in pieces or changes atoms with the sheet, and reactions weren't searched for, so a lower route or minimum may exist.", "lab_check": "This kind missed four of its five marks against measurements, in r²SCAN+rVV10, one of them only for want of two rates. The barriers out of bilayer silica's cage for Ar, Kr and Xe are 1% under, 11% over and 22% over those that we infer from release temperatures on Ru (Zhong et al., Adv. Funct. Mater. 29, 1806583), so their rise from Ar to Xe is 57% too steep. Ten wells on graphene are 19% deeper in all than values scaled from graphite's, and neon's twice as deep. Three wells' heights are within 4%. Of twelve measured limits on rates through perfect sheets, ten are met, and for two we have no rate. We found no measured barrier for a known vacancy, boundary or hole, so those are unchecked.", "known_errors": "The search can miss a lower path or minimum. Eight random cases were searched again, harder and from another seed: seven gave the same within 2 meV, and one a top 16% higher. In cells 1.8 times as large, three cases on graphene and h-BN had tops and wells within 7%. The other functionals are at the main one's lattice constant, so part of their spread is strain. In graphene and h-BN, RPBE gains about 0.8 eV for each Å by which the sheet's bonds lengthen in all, which can be most of a low barrier, and rev-vdW-DF2 a third of that. On the chalcogenides that turns the relaxations' noise into up to 0.01 eV, or all of helium's well. ", "definitions": "Energies count from the free, relaxed gas and the empty sheet, unless they say otherwise. The path runs from above the sheet to below it. A height is that of the gas's centre of mass over the sheet's middle plane, as that lies about the opening. A well is a minimum in which the gas is whole, and none of its atoms lies within 1.2 times their covalent radii's sum of one of the sheet's. A minimum that fails that test counts as bonded, but for a noble gas's. The energy that is simply called the well's is that of the lowest before the path's first hump, or where the faces are alike, of any deeper one after its last, whose mirror image would come first. One within the opening is any between the first and last humps, and can lie outside the sheet. The contacts are the shortest, and the tightest for the atoms' covalent radii, and needn't be whole shells. An element's widening is the mean move, away from the gas and within the sheet's plane, of its atom that is nearest to the gas and any up to 0.3 Å further. A tilt is the angle of the molecule's axis from the upward normal.", "empty_sheet": {"cell": "B42N45H9", "lattice_constant_A": 2.498, "faces_are_alike": true, "widest_straight_channel_radius_to_the_nuclei_A": 2.01, "buckling_A": 2.07, "cell_moment_muB": 0, "gap_between_the_cells_levels_at_Γ_eV": {"r²SCAN+rVV10": 4.73, "HSE06+D3(BJ)": 5.16}, "about": "This is the lowest form that was found from starts near the plain cut. One whose atoms have hopped to other sites could be lower.", "largest_move_as_the_opening_relaxed_A": 2.0}, "free_gas": {"bonds_A": ["C–O 1.168", "C–O 1.168"], "moment_muB": 0}, "outcome": "In r²SCAN+rVV10 the top lies under the free gas, so it's a barrier only to a molecule that has settled in a well.", "energies": {"top_over_the_free_gas_eV": {"r²SCAN+rVV10": -0.1, "HSE06+D3(BJ)": -0.011, "rev-vdW-DF2": -0.053, "RPBE+D3(0)": -0.133}, "well_over_the_free_gas_eV": {"r²SCAN+rVV10": -0.3, "HSE06+D3(BJ)": -0.27, "rev-vdW-DF2": -0.26, "RPBE+D3(0)": -0.28}, "top_over_the_well_eV": {"r²SCAN+rVV10": 0.203, "HSE06+D3(BJ)": 0.261, "rev-vdW-DF2": 0.209, "RPBE+D3(0)": 0.148}}, "agreement": {"top_over_the_free_gas": "The 4 functionals span 0.12 eV (122% of r²SCAN+rVV10's value), and agree on the sign.", "well_over_the_free_gas": "The 4 functionals span 0.040 eV (13% of r²SCAN+rVV10's value), and agree on the sign.", "note": "At the top the sheet's bonds are 0.10 Å longer in all than when it is empty. By a fit across our cases, that alone lowers RPBE+D3(0)'s value by about 0.1 eV, as the sheet isn't at its own lattice constant, so the spread here isn't that of the fully relaxed methods."}, "the_gas's_vibrations_per_cm": {"about": "Harmonic, with the sheet held still, and negative where imaginary. Those under about 100 are within the noise.", "free": [648, 653, 1353, 2419], "at_the_top": [5, 58, 73, 95, 616, 643, 1348, 2408], "along_the_path": -70}, "what_zero_point_energy_would_add_to_the_top_eV": 0.014, "well_before_the_top": {"height_A": 1.65, "from_the_axis_A": 1.8, "tilt_degrees": 63, "own_bonds_A": ["C–O 1.174", "C–O 1.164"], "closest_contacts_A": ["C to N 2.99", "O to H 2.50", "O to H 2.63", "C to B 3.34", "C to B 3.37", "O to N 3.16"], "bader_charge_e": -0.02, "largest_move_of_a_sheet_atom_A": 0.09, "cell_moment_muB": 0, "gap_between_the_cells_levels_at_Γ_eV": {"r²SCAN+rVV10": 4.66, "HSE06+D3(BJ)": 5.22}}, "top_of_the_path": {"height_A": 0.0, "from_the_axis_A": 0.6, "tilt_degrees": 17, "own_bonds_A": ["C–O 1.169", "C–O 1.169"], "closest_contacts_A": ["O to H 2.32", "O to H 2.32", "C to H 2.51", "C to H 2.52", "C to H 2.56", "C to N 3.07"], "bader_charge_e": -0.02, "widening_A": {"H": 0.07, "N": 0.05}, "largest_move_of_a_sheet_atom_A": 0.36, "cell_moment_muB": 0, "gap_between_the_cells_levels_at_Γ_eV": {"r²SCAN+rVV10": 4.6, "HSE06+D3(BJ)": 5.26}, "energy_of_deforming_the_sheet_alone_eV": 0.07}, "path": {"about": "In r²SCAN+rVV10 on the quicker settings, with the smearing's entropy. Here energies count from the first image, in which the gas is already near the sheet, at about -0.09 eV from the free gas. The images include the saddles that were climbed. The others are only roughly relaxed, on springs, and can lie a few per cent over those. Of two humps that mirror each other only one was climbed.", "images_height_A": [4.43, 3.78, 3.27, 2.8, 2.36, 2.01, 1.5, 1.13, 0.74, 0.33, 0.0, -0.64, -0.98, -1.37, -1.82, -2.41, -2.68, -2.87, -3.27, -3.78, -4.43], "images_eV": [0.0, -0.05, -0.07, -0.11, -0.15, -0.2, -0.21, -0.13, -0.06, -0.04, -0.02, -0.04, -0.1, -0.19, -0.21, -0.14, -0.12, -0.1, -0.07, -0.05, -0.01], "images_tilt_degrees": [41, 40, 44, 48, 56, 63, 57, 44, 29, 19, 17, 24, 37, 52, 62, 59, 56, 51, 41, 36, 35], "saddles": [{"height_A": 0.0, "eV": -0.02}]}, "structures": {"about": "Cartesian positions in Å, from r²SCAN+rVV10, of the guest and then of 30 of the sheet's atoms about its way.", "cell": [[14.99, 8.654, 0.0], [-14.99, 8.654, 0.0], [0.0, 0.0, 14.0]], "empty": ["B 3.84 -0.76 -0.88", "N 5.05 -1.46 -0.52", "N 3.90 0.67 -1.01", "N -2.50 2.95 -0.01", "B -1.25 3.63 0.02", "N 0.00 2.94 0.02", "B 1.25 3.63 0.01", "N 2.50 2.95 0.03", "N -3.78 -3.62 0.42", "B -1.25 -5.03 0.27", "B -2.56 -2.91 0.72", "N -1.32 -3.64 0.64", "B 1.25 -5.03 -0.27", "N 1.32 -3.64 -0.65", "B 2.55 -2.91 -0.72", "N 3.78 -3.62 -0.43", "N 2.63 -1.51 -1.04", "N -5.05 -1.46 0.51", "B -3.84 -0.76 0.88", "N -2.63 -1.51 1.04", "N -3.91 0.66 1.02", "H -0.46 -3.17 0.88", "H -1.78 -1.03 1.28", "H -3.10 1.16 1.38", "H -2.51 1.96 -0.18", "H 0.00 1.93 0.02", "H 2.51 1.96 0.20", "H 3.10 1.16 -1.37", "H 1.78 -1.02 -1.28", "H 0.46 -3.17 -0.88"], "well_before_the_top": ["C 1.64 -0.78 1.63", "O 0.66 -0.39 1.11", "O 2.59 -1.16 2.17", "B 3.85 -0.76 -0.91", "N 5.05 -1.47 -0.53", "N 3.90 0.66 -1.01", "N -2.50 2.95 0.00", "B -1.25 3.63 0.03", "N 0.00 2.94 0.03", "B 1.24 3.63 0.02", "N 2.50 2.95 0.03", "N -3.79 -3.61 0.42", "B -1.25 -5.03 0.24", "B -2.55 -2.91 0.69", "N -1.32 -3.64 0.60", "B 1.26 -5.03 -0.29", "N 1.33 -3.64 -0.67", "B 2.56 -2.92 -0.76", "N 3.79 -3.62 -0.45", "N 2.64 -1.52 -1.08", "N -5.05 -1.46 0.52", "B -3.84 -0.76 0.87", "N -2.62 -1.51 1.00", "N -3.90 0.66 1.02", "H -0.46 -3.16 0.81", "H -1.76 -1.01 1.19", "H -3.10 1.15 1.37", "H -2.51 1.96 -0.17", "H 0.00 1.93 0.05", "H 2.50 1.95 0.18", "H 3.10 1.16 -1.38", "H 1.79 -1.04 -1.35", "H 0.47 -3.17 -0.92"], "top_of_the_path": ["C 0.00 -0.61 -0.01", "O -0.34 -0.60 -1.12", "O 0.35 -0.60 1.11", "B 3.87 -0.77 -0.98", "N 5.06 -1.46 -0.54", "N 3.93 0.65 -1.11", "N -2.50 2.95 0.08", "B -1.25 3.64 0.05", "N 0.00 2.95 0.01", "B 1.25 3.64 -0.04", "N 2.50 2.95 -0.07", "N -3.79 -3.61 0.43", "B -1.26 -5.02 0.28", "B -2.57 -2.92 0.79", "N -1.33 -3.64 0.69", "B 1.26 -5.02 -0.29", "N 1.33 -3.64 -0.71", "B 2.57 -2.92 -0.80", "N 3.79 -3.61 -0.44", "N 2.67 -1.54 -1.20", "N -5.06 -1.46 0.54", "B -3.87 -0.77 0.97", "N -2.67 -1.54 1.19", "N -3.93 0.65 1.11", "H -0.47 -3.19 0.96", "H -1.87 -1.09 1.61", "H -3.13 1.14 1.49", "H -2.51 1.95 -0.08", "H 0.00 1.94 0.01", "H 2.51 1.95 0.09", "H 3.13 1.14 -1.49", "H 1.87 -1.09 -1.62", "H 0.47 -3.19 -0.97"]}, "run_times": ["r²SCAN+rVV10 relaxations of the perfect sheet's unit in VASP, at eight lattice constants (2 atoms): 412 s on 8 vCPUs (AMD EPYC).", "starting structures, relaxed by the learned potential PET-MAD-S 1.6, 2 runs (96 atoms): 79 to 372 s each on 4 vCPUs (AMD EPYC, Intel Xeon).", "r²SCAN+rVV10 relaxation in VASP, with any trials of other spin states, 9 runs (96 to 99 atoms): 611 to 5,941 s each on 16 vCPUs (AMD EPYC).", "r²SCAN+rVV10 relaxation in VASP, with any trials of other spin states (3 atoms): 222 s on 8 vCPUs (AMD EPYC).", "a search for resting places and paths, by the learned potential PET-MAD-S 1.6 (99 atoms): 588 s on 8 vCPUs (AMD EPYC).", "r²SCAN+rVV10 relaxation of one image across its path, in VASP, 23 runs (99 atoms): 330 to 769 s each on 16 vCPUs (AMD EPYC, Intel Xeon).", "r²SCAN+rVV10 search for a saddle in VASP, with the guest's vibrations and any trials of other spin states there (99 atoms): 4,147 s on 16 vCPUs (AMD EPYC).", "single points in VASP, with any trials of other spin states, by r²SCAN+rVV10, rev-vdW-DF2, RPBE+D3(0), 3 runs (96 to 99 atoms): 693 to 1,400 s each on 16 vCPUs (AMD EPYC, Intel Xeon).", "single points in VASP, with any trials of other spin states, by r²SCAN+rVV10, HSE06+D3(BJ), 3 runs (96 to 99 atoms): 385 to 835 s each on 32 vCPUs (AMD EPYC, Intel Xeon).", "single points in VASP, with any trials of other spin states, by r²SCAN+rVV10 (96 atoms): 346 s on 16 vCPUs (AMD EPYC).", "the guest's vibrations by finite differences, in r²SCAN+rVV10, in VASP (3 atoms): 1,018 s on 8 vCPUs (AMD EPYC).", "single points in VASP, with any trials of other spin states, by r²SCAN+rVV10, rev-vdW-DF2, RPBE+D3(0) (3 atoms): 331 s on 8 vCPUs (AMD EPYC).", "single points in VASP, with any trials of other spin states, by r²SCAN+rVV10, HSE06+D3(BJ) (3 atoms): 260 s on 8 vCPUs (AMD EPYC).", "single points in VASP, with any trials of other spin states, by r²SCAN+rVV10 (3 atoms): 65 s on 8 vCPUs (Intel Xeon)."]}